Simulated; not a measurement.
{"material": "WS₂ on WSeTe", "family": "stacked monolayers of transition-metal dichalcogenides", "design": {"first": "WSeTe", "second": "WS2"}, "what": "The band offsets of one monolayer on another. The barrier for an electron is the second sheet's conduction edge less the first's, and for a hole the first's valence edge less the second's. Where a sheet's two faces are of different elements, the one named last faces the other sheet. A polar sheet's free structure may be given either way up. No sheet's stability was tested. Structures are Cartesian, in Å.", "method": "Each free sheet is relaxed in r²SCAN+rVV10 within its structure type, after a rough relaxation in PBEsol. Its band edges against the vacuum are HSE06's, with r²SCAN's shift by spin–orbit coupling. A slightly strained common cell, relaxed in r²SCAN+rVV10, adds the dipole that joining makes. It stands for a twisted or incommensurate stack, on which the spacing and binding depend. The sheets' mixing of states and screening of each other are left out, as are excitons, and an alloy is one ordered cell. All is in VASP, without spin polarisation.", "check_against_measurements": {"summary": "Five measured barriers for electrons, all between dichalcogenides of Mo, W or Pt, were missed by 0.07 eV on average, and the difference between two that share a sheet by 0.13 eV, against 0.29 for predicting no change. Three are differences of excitons' energies that neglect their binding, so are probably too small (Baranowski 2017, Catanzaro 2023, Zhao 2024), one is converted from a valence offset (Li 2021, with Goryca 2019's gaps), and the only one from tunnelling spectra was missed by 0.26 eV (Zhang 2025). No polar sheet, no sheet of Zr, Hf or Pd, and no gap or binding energy was checked.", "properties": {"barrier for electrons": {"bar": "missed, with only five measured junctions and four independent changes, where it asks for six of each (their error in a change was 0.13 eV, against 0.29 for predicting none)", "least_change_taken_as_resolved": "0.3 eV"}}, "failed": {"barrier for holes": "an error in a change of 1.12 eV, against a bar of 0.35 and 1.07 for predicting no change, mostly through three doubtful measurements among nine"}}, "first": {"name": "WSeTe", "formula": "WTeSe", "structure_type": "trigonal prisms, like MoS₂", "edges_against_the_facing_vacuum_eV": {"r2SCAN": {"valence": -4.731, "conduction": -3.255}, "HSE06": {"valence": -4.903, "conduction": -3.104}, "HSE06_with_spin_orbit_shift": {"valence": -4.648, "conduction": -3.154}}, "edges_in_this_cell's_zone": ["K", "K"], "gap_eV": 1.493, "least_direct_gap_eV": 1.493, "vacuum_rise_from_far_to_facing_side_eV": -0.772, "before_relaxing": {"symbols": ["Se", "W", "Te"], "cell": [[3.3667, 0.0, 0.0], [-1.68335, 2.915648, 0.0], [0.0, 0.0, 17.626594]], "positions": [[-0.0, 1.943765, 7.0], [0.0, 0.0, 8.681272], [-0.0, 1.943765, 10.626594]]}, "relaxed": {"symbols": ["Se", "W", "Te"], "cell": [[3.420132, 0.0, 0.0], [-1.710066, 2.961921, 0.0], [0.0, 0.0, 17.471381]], "positions": [[-0.0, 1.974614, 7.0], [-0.0, 0.0, 8.614194], [-0.0, 1.974614, 10.471381]]}}, "second": {"name": "WS2", "formula": "WS2", "structure_type": "trigonal prisms, like MoS₂", "edges_against_the_facing_vacuum_eV": {"r2SCAN": {"valence": -5.894, "conduction": -3.929}, "HSE06": {"valence": -6.093, "conduction": -3.777}, "HSE06_with_spin_orbit_shift": {"valence": -5.878, "conduction": -3.834}}, "edges_in_this_cell's_zone": ["K", "K"], "gap_eV": 2.044, "least_direct_gap_eV": 2.044, "vacuum_rise_from_far_to_facing_side_eV": -0.0, "before_relaxing": {"symbols": ["S", "W", "S"], "cell": [[3.1702, 0.0, 0.0], [-1.5851, 2.745474, 0.0], [0.0, 0.0, 17.166287]], "positions": [[0.0, 1.830316, 7.0], [0.0, 0.0, 8.583144], [0.0, 1.830316, 10.166287]]}, "relaxed": {"symbols": ["S", "W", "S"], "cell": [[3.173337, 0.0, 0.0], [-1.586668, 2.74819, 0.0], [0.0, 0.0, 17.126216]], "positions": [[-0.0, 1.832127, 7.0], [-0.0, 0.0, 8.563108], [-0.0, 1.832127, 10.126216]]}}, "alignment": "type II, with electrons in WS₂ and holes in WSeTe, 0.90 eV apart", "barriers_from_first_into_second_eV": {"electron": -0.593, "hole": 1.144}, "stack": {"principal_strains": [[0.0056, 0.0056], [-0.0055, -0.0055]], "spacing_A": 3.717, "rigid_binding_meV_per_A2": 17.91, "rise_of_second_sheet_by_the_dipole_eV": 0.086, "before_relaxing": {"symbols": ["Se", "W", "Te", "Se", "W", "Te", "Se", "W", "Te", "Se", "W", "Te", "Se", "W", "Te", "Se", "W", "Te", "Se", "W", "Te", "Se", "W", "Te", "Se", "W", "Te", "Se", "W", "Te", "Se", "W", "Te", "Se", "W", "Te", "Se", "W", "Te", "Se", "W", "Te", "Se", "W", "Te", "Se", "W", "Te", "S", "W", "S", "S", "W", "S", "S", "W", "S", "S", "W", "S", "S", "W", "S", "S", "W", "S", "S", "W", "S", "S", "W", "S", "S", "W", "S", "S", "W", "S", "S", "W", "S", "S", "W", "S", "S", "W", "S", "S", "W", "S", "S", "W", "S", "S", "W", "S", "S", "W", "S", "S", "W", "S", "S", "W", "S"], "cell": [[13.756601, 0.0, 0.0], [-6.878301, 11.913564, 0.0], [0.0, 0.0, 24.089597]], "positions": [[-0.0, 1.985594, 7.0], [0.0, 0.0, 8.614194], [-0.0, 1.985594, 10.471381], [-1.719575, 4.963985, 7.0], [-1.719575, 2.978391, 8.614194], [-1.719575, 4.963985, 10.471381], [-3.439151, 7.942376, 7.0], [-3.439151, 5.956782, 8.614194], [-3.439151, 7.942376, 10.471381], [-5.158726, 10.920767, 7.0], [-5.158726, 8.935173, 8.614194], [-5.158726, 10.920767, 10.471381], [3.43915, 1.985594, 7.0], [3.43915, 0.0, 8.614194], [3.43915, 1.985594, 10.471381], [1.719575, 4.963985, 7.0], [1.719575, 2.978391, 8.614194], [1.719575, 4.963985, 10.471381], [-0.0, 7.942376, 7.0], [-0.0, 5.956782, 8.614194], [-0.0, 7.942376, 10.471381], [-1.719576, 10.920767, 7.0], [-1.719576, 8.935173, 8.614194], [-1.719576, 10.920767, 10.471381], [6.8783, 1.985594, 7.0], [6.878301, 0.0, 8.614194], [6.8783, 1.985594, 10.471381], [5.158725, 4.963985, 7.0], [5.158725, 2.978391, 8.614194], [5.158725, 4.963985, 10.471381], [3.43915, 7.942376, 7.0], [3.43915, 5.956782, 8.614194], [3.43915, 7.942376, 10.471381], [1.719575, 10.920767, 7.0], [1.719575, 8.935173, 8.614194], [1.719575, 10.920767, 10.471381], [10.317451, 1.985594, 7.0], [10.317451, 0.0, 8.614194], [10.317451, 1.985594, 10.471381], [8.597875, 4.963985, 7.0], [8.597875, 2.978391, 8.614194], [8.597875, 4.963985, 10.471381], [6.8783, 7.942376, 7.0], [6.8783, 5.956782, 8.614194], [6.8783, 7.942376, 10.471381], [5.158725, 10.920767, 7.0], [5.158725, 8.935173, 8.614194], [5.158725, 10.920767, 10.471381], [10.446443, 0.588019, 17.089597], [11.53249, 2.051089, 15.526489], [10.446443, 0.588019, 13.963381], [8.274348, 5.604257, 17.089597], [9.360395, 7.067327, 15.526489], [8.274348, 5.604257, 13.963381], [7.912332, 2.469108, 17.089597], [8.998379, 3.932178, 15.526489], [7.912332, 2.469108, 13.963381], [0.672015, 11.247524, 17.089597], [8.636364, 0.79703, 15.526489], [0.672015, 11.247524, 13.963381], [5.740237, 7.485346, 17.089597], [6.826284, 8.948416, 15.526489], [5.740237, 7.485346, 13.963381], [5.378221, 4.350198, 17.089597], [6.464269, 5.813267, 15.526489], [5.378221, 4.350198, 13.963381], [5.016206, 1.215049, 17.089597], [6.102253, 2.678119, 15.526489], [5.016206, 1.215049, 13.963381], [3.206126, 9.366435, 17.089597], [4.292173, 10.829505, 15.526489], [3.206126, 9.366435, 13.963381], [2.84411, 6.231287, 17.089597], [3.930158, 7.694356, 15.526489], [2.84411, 6.231287, 13.963381], [2.482095, 3.096138, 17.089597], [3.568142, 4.559208, 15.526489], [2.482095, 3.096138, 13.963381], [-4.758222, 11.874554, 17.089597], [3.206126, 1.424059, 15.526489], [-4.758222, 11.874554, 13.963381], [0.31, 8.112376, 17.089597], [1.396047, 9.575445, 15.526489], [0.31, 8.112376, 13.963381], [-0.052016, 4.977227, 17.089597], [1.034031, 6.440297, 15.526489], [-0.052016, 4.977227, 13.963381], [-0.414032, 1.842079, 17.089597], [0.672016, 3.305148, 15.526489], [-0.414032, 1.842079, 13.963381], [6.102253, 10.620494, 17.089597], [0.31, 0.17, 15.526489], [6.102253, 10.620494, 13.963381], [-2.224111, 9.993465, 17.089597], [-1.138064, 11.456535, 15.526489], [-2.224111, 9.993465, 13.963381], [-2.586127, 6.858316, 17.089597], [-1.50008, 8.321386, 15.526489], [-2.586127, 6.858316, 13.963381], [10.808459, 3.723168, 17.089597], [-1.862095, 5.186238, 15.526489], [10.808459, 3.723168, 13.963381], [8.636363, 8.739405, 17.089597], [-4.03419, 10.202475, 15.526489], [8.636363, 8.739405, 13.963381]]}, "relaxed": {"symbols": ["Se", "W", "Te", "Se", "W", "Te", "Se", "W", "Te", "Se", "W", "Te", "Se", "W", "Te", "Se", "W", "Te", "Se", "W", "Te", "Se", "W", "Te", "Se", "W", "Te", "Se", "W", "Te", "Se", "W", "Te", "Se", "W", "Te", "Se", "W", "Te", "Se", "W", "Te", "Se", "W", "Te", "Se", "W", "Te", "S", "W", "S", "S", "W", "S", "S", "W", "S", "S", "W", "S", "S", "W", "S", "S", "W", "S", "S", "W", "S", "S", "W", "S", "S", "W", "S", "S", "W", "S", "S", "W", "S", "S", "W", "S", "S", "W", "S", "S", "W", "S", "S", "W", "S", "S", "W", "S", "S", "W", "S", "S", "W", "S", "S", "W", "S"], "cell": [[13.756601, 0.0, 0.0], [-6.878301, 11.913564, 0.0], [0.0, 0.0, 24.318461]], "positions": [[-4.4e-05, 1.985578, 7.000017], [-0.000194, -0.000389, 8.607853], [0.002223, 1.986486, 10.457988], [-1.719659, 4.963988, 7.000194], [-1.719775, 2.978947, 8.608225], [-1.719696, 4.964573, 10.463231], [-3.439032, 7.942313, 7.000247], [10.31776, 5.956837, 8.608323], [-3.440357, 7.943758, 10.462379], [-5.158768, 10.920943, 7.000174], [8.597925, 8.935025, 8.607418], [-5.159503, 10.917994, 10.461069], [3.439234, 1.98551, 7.000202], [3.439182, -2e-06, 8.608404], [3.438875, 1.985038, 10.462755], [1.719502, 4.964016, 7.000291], [1.720292, 2.978642, 8.607658], [1.719827, 4.963662, 10.462917], [-3.9e-05, 7.94243, 7.0], [-0.00023, 5.956147, 8.607901], [-0.001549, 7.941497, 10.457654], [-1.719601, 10.920869, 7.000142], [-1.720147, 8.935655, 8.607795], [-1.718095, 10.92261, 10.461343], [6.878138, 1.985631, 7.000184], [6.878587, 0.000133, 8.607956], [6.876931, 1.98495, 10.461608], [5.15881, 4.964028, 7.000061], [5.158282, 2.978272, 8.608177], [5.157509, 4.966427, 10.459012], [3.439196, 7.94252, 7.000202], [3.438707, 5.957089, 8.60767], [3.439515, 7.94086, 10.462767], [1.719557, 10.920648, 7.000188], [1.720113, 8.93498, 8.608019], [1.721609, 10.920645, 10.461365], [10.317526, 1.98576, 7.000246], [10.317285, 0.000351, 8.607638], [10.316955, 1.986049, 10.462422], [8.597897, 4.964006, 7.000067], [8.597793, 2.977793, 8.607737], [8.598894, 4.96137, 10.459436], [6.878119, 7.942348, 7.000198], [6.878608, 5.957166, 8.607862], [6.880551, 7.943438, 10.461938], [5.158757, 10.920708, 7.000134], [5.158629, 8.935123, 8.608599], [5.155946, 10.921936, 10.460978], [10.446656, 0.58793, 17.317595], [11.531698, 2.051106, 15.748585], [10.447571, 0.585475, 14.176874], [8.273991, 5.604314, 17.317509], [9.360761, 7.068208, 15.748103], [8.273572, 5.607196, 14.181505], [7.912263, 2.468909, 17.317054], [8.998672, 3.932989, 15.748145], [7.913629, 2.470074, 14.178042], [0.671852, 11.247267, 17.317672], [8.637141, 0.797196, 15.747268], [0.669116, 11.248411, 14.178654], [5.740598, 7.485244, 17.318044], [6.826698, 8.947978, 15.747697], [5.73746, 7.484586, 14.178189], [5.378346, 4.350151, 17.317358], [6.463707, 5.813232, 15.748979], [5.379516, 4.347872, 14.182021], [5.01601, 1.214825, 17.317635], [6.102946, 2.676973, 15.747992], [5.016931, 1.21421, 14.17626], [3.205928, 9.366605, 17.31746], [4.292087, 10.829162, 15.74791], [3.205596, 9.366978, 14.177331], [2.844471, 6.231503, 17.316969], [3.930158, 7.694535, 15.748109], [2.845161, 6.231392, 14.176257], [2.482072, 3.09632, 17.318081], [3.568116, 4.558717, 15.748122], [2.481254, 3.096008, 14.177203], [-4.758158, 11.87438, 17.31681], [3.206853, 1.424473, 15.748382], [-4.756149, 11.876864, 14.179222], [0.310544, 8.111947, 17.317473], [1.395857, 9.576606, 15.748573], [0.312546, 8.113446, 14.183805], [-0.051835, 4.977818, 17.316686], [1.035179, 6.44009, 15.74708], [-0.053024, 4.977163, 14.176613], [-0.414135, 1.842197, 17.318359], [0.671645, 3.305149, 15.748773], [-0.416145, 1.841026, 14.183273], [6.10212, 10.620796, 17.316961], [0.31001, 0.169952, 15.748462], [6.103332, 10.620307, 14.179501], [-2.224166, 9.992961, 17.318461], [-1.139238, 11.456165, 15.748475], [-2.225865, 9.991833, 14.179282], [-2.586101, 6.85837, 17.31799], [-1.500482, 8.320117, 15.748715], [-2.585581, 6.855562, 14.17753], [10.807685, 3.723421, 17.318105], [-1.862046, 5.186125, 15.748569], [10.808978, 3.724599, 14.17677], [8.636588, 8.739626, 17.317111], [-4.034306, 10.202863, 15.748065], [8.636564, 8.740552, 14.175521]]}}, "run_times": ["r²SCAN+rVV10 relaxation of a free sheet in VASP, on 9×9 k-points (3 atoms): 325 s on 16 vCPUs (Intel Xeon).", "r²SCAN and HSE06 bands of a free sheet in VASP, on 18×18 k-points, 2 runs (3 atoms): 241 to 328 s each on 16 vCPUs (AMD EPYC, Intel Xeon).", "r²SCAN bands of a free sheet with spin–orbit coupling in VASP, on 36×36 k-points, 2 runs (3 atoms): 333 to 400 s each on 16 vCPUs (AMD EPYC).", "r²SCAN+rVV10 relaxation of a free sheet in VASP, on 10×10 k-points (3 atoms): 177 s on 16 vCPUs (AMD EPYC).", "r²SCAN+rVV10 search for the stack's spacing in VASP, on 2×2 k-points (105 atoms): 1,450 s on 60 vCPUs (Intel Xeon).", "r²SCAN+rVV10 relaxation of the stack in VASP, on 2×2 k-points (105 atoms): 1,335 s on 60 vCPUs (Intel Xeon).", "r²SCAN+rVV10 energy and dipole of the stack in VASP, on 2×2 k-points (105 atoms): 1,908 s on 60 vCPUs (AMD EPYC).", "r²SCAN+rVV10 energy and dipole of the stack's lower sheet in VASP, on 2×2 k-points (48 atoms): 348 s on 60 vCPUs (Intel Xeon).", "r²SCAN+rVV10 energy and dipole of the stack's upper sheet in VASP, on 2×2 k-points (57 atoms): 441 s on 60 vCPUs (Intel Xeon)."]}